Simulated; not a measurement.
{"formula": "Cu2(CH4N2S)(CN)2", "space_group": "P2_1", "property": "effective masses", "method": {"name": "r²SCAN without spin–orbit coupling or phonons, as the bare bands' conductivity masses, averaged over each edge's carriers at 300 K", "program": "The DFT code and BoltzTraP2 26.3.1", "known_error": "We have no test on bands as narrow as its holes', whose masses depend strongly on the functional, and whose real carriers often hop as small polarons, while in our tests the electrons' masses of 12 semiconductors were 8% off HSE06's."}, "notes": ["A carrier's mass is the harmonic mean over directions.", "The distance to the next band is the least at one k-point, among the states within 0.1 eV of the edge.", "Coordinates of k are in the reciprocal axes of the conventional cell.", "The remaining notes are on the crystal's structure and ground state.", "r²SCAN puts Cu's and Ag's filled d levels too high, so such a compound's gap is typically 0.6 to 1.1 eV too narrow, and can close."], "caution": "Some of these results are doubtful; see the notes after them.", "values": {"electron_mass_mₑ": 0.83, "electron_masses_by_direction_mₑ": {"at 23° from [10−1]": 0.55, "along b": 0.91, "at 12° from [101]": 1.5}, "electron_density_of_states_mass_mₑ": 0.9, "effective_density_of_conduction_states_at_300_K_per_cm3": 2.1e+19, "conduction_bottom_at": "zone-boundary point k = (0.5, 0, −0.5)", "distance_to_the_next_conduction_band_eV": 0.35, "hole_mass_mₑ": 5.8, "hole_masses_by_direction_mₑ": {"at 15° from [101]": 4.1, "along b": 5.7, "at 21° from [10−1]": 10}, "hole_density_of_states_mass_mₑ": 7.6, "effective_density_of_valence_states_at_300_K_per_cm3": 5.3e+20, "valence_top_at": "near k = (0.17, 0, −0.2)", "distance_to_the_next_valence_band_eV": 0.0}, "structure": {"cell": {"a": 3.67, "b": 12.98, "c": 7.132, "beta": 94.8}, "sites": [["Cu", "2a", 0.2018, 0, 0.1515], ["Cu", "2a", 0.0092, 0.8322, 0.5558], ["C", "2a", -0.0733, 0.6985, 0.6398], ["C", "2a", 0.1103, 0.9679, 0.9], ["C", "2a", 0.5338, 0.2594, 0.7984], ["N", "2a", -0.1293, 0.6188, 0.708], ["N", "2a", 0.0442, 0.9357, 0.7479], ["N", "2a", 0.4013, 0.2685, 0.9642], ["N", "2a", 0.3768, 0.668, 0.2648], ["H", "2a", 0.346, 0.3388, 0.0149], ["H", "2a", 0.2813, 0.6624, 0.3933], ["H", "2a", 0.3703, 0.2073, 0.0495], ["H", "2a", 0.4255, 0.6021, 0.1952], ["S", "2a", 0.5765, 0.3687, 0.6582]], "relaxed_in": "r²SCAN", "starting_structure": "a measured one from the Crystallography Open Database"}, "ground_state": {"method": "r²SCAN", "program": "dft", "energy_above_hull_meV_per_atom": 170, "magnetic_order": "none"}, "notes_on_the_results": {"notes": ["HSE06 puts the valence top at Γ, so the holes' masses may differ from these.", "The remaining notes are on the crystal's structure and ground state.", "The crystal's relaxation moved far from the starting structure."]}, "run_times": {"this_property": ["r²SCAN single point with band energies, 6 runs (28 atoms, 36 k-points): from 18 s (bands at 62 k-points) to 45 s (bands at 320 k-points) on 16 vCPUs (AMD EPYC), summing to 3.5 min.", "r²SCAN single point with band energies (28 atoms, 36 k-points, bands at 1 k-point): 26 s on 4 vCPUs (AMD EPYC).", "BoltzTraP2, band interpolation and Boltzmann transport (28 atoms, 6 bands, 640 irreducible k-points): 28 s on 4 vCPUs (Intel Xeon).", "Together these used 59 vCPU-minutes."]}}